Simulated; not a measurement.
{"formula": "Na2TlCrF8", "space_group": "Cmmm", "property": "magnetic ground state among collinear orders", "method": {"name": "r²SCAN+U (U = 1 eV on Cr)", "program": "dft", "known_error": "On oxides and halides with a U in our tests, it told rightly whether a magnet has a net moment or is an antiferromagnet in 158 of 184, missed measured ordered moments by 0.3 μB on average, and gave an order to 10 of 11 that really have none. Its competing phases and elements may have used any of our builds. Put on one zero, their energies agreed within 0.13 meV per atom in nine of ten, but about one magnetic run in fifty ended in another state."}, "notes": ["The moments are spins alone, and a site's is that within a sphere whose radius is about 0.4 of its atom's shortest bond.", "The values with spin–orbit coupling rest on a further run, with no atom moved and the spins started along c. All the others leave it out.", "In our tests on five chlorides and bromides, the gap in r²SCAN with a U was up to 1.5 eV too narrow. We have tested no fluoride, whose gap may be several eV too narrow."], "caution": "Some of these results are doubtful; see the notes after them.", "values": {"magnetic_order": "antiferromagnetic", "kind_of_order_is_decided_in_this_method": false, "net_moment_μB_per_formula_unit": 0.0, "site_moments_μB": {"Cr": [2.37, -2.37]}, "with_spin_orbit": {"sizes_of_spin_moments_μB": {"Cr": 2.37}}, "without_it_on_the_same_k_points": {"sizes_of_spin_moments_μB": {"Cr": 2.37}}, "list_of_orders": [{"order": "the ground state's order (spins opposed in none of the Cr–Cr pairs at 4.99 Å and all at 6.65 Å)", "energy_meV_per_magnetic_atom": -0.3}, {"order": "spins opposed in half of the Cr–Cr pairs at 4.99 Å and all at 6.65 Å", "energy_meV_per_magnetic_atom": -0.3}, {"order": "spins opposed in all of the Cr–Cr pairs at 4.99 Å and all at 6.65 Å", "energy_meV_per_magnetic_atom": -0.2}, {"order": "spins opposed in half of the Cr–Cr pairs at 4.99 Å and none at 6.65 Å", "energy_meV_per_magnetic_atom": 0.0}, {"order": "parallel spins", "energy_meV_per_magnetic_atom": 0}]}, "structure": {"cell": {"a": 6.944, "b": 7.16, "c": 6.649}, "sites": [["Na", "4k", 0, 0, 0.2678], ["Tl", "2b", 0.5, 0, 0], ["Cr", "2c", 0.5, 0, 0.5], ["F", "4g", 0.202, 0, 0], ["F", "4h", 0.2297, 0, 0.5], ["F", "8n", 0, 0.3203, 0.2801]], "relaxed_in": "r²SCAN+U (U = 1 eV on Cr)", "starting_structure": "a calculated one from the Alexandria database"}, "ground_state": {"method": "r²SCAN+U", "program": "dft", "energy_above_hull_meV_per_atom": 24}, "notes_on_the_results": {"notes": ["By their coarse meshes of k-points, the list's energies can be several meV off.", "The lowest orders that were compared lie within 1 meV per magnetic atom of each other, so in this method the crystal would order only below about 10 K, if at all, unless other pairs of spins couple more strongly.", "The magnetic order is undecided, since the lowest states are too close to rank with confidence. One of them has a net moment of 3.0 μB per formula unit, and the values are for another. Spins are parallel out to 4.99 Å, and opposed in all of the Cr–Cr pairs at 6.65 Å and in none at 6.94 Å. The spins form alternating (001) layers, 6.6 Å apart.", "This is the lowest state found from seven collinear starts. The list's distances and energies, per Cr, are from rougher runs with fewer k-points, on the structure relaxed from parallel spins. With the full k-points, and relaxed only where that promised a gain, this state lies 0.3 meV per Cr below parallel spins. Relaxing this order promised next to no gain, so its structure is the one to which the parallel start relaxed. The gap depends on the order: in r²SCAN+U and on the same k-points, another state, with a net moment of 3.0 μB per formula unit, has a gap that is 0.08 eV narrower. The list leaves out further states, from +0.1 up."]}}